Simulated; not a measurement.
{"formula": "NiPtO3", "space_group": "R-3", "property": "surface energy and band edges", "of": {"face": "(0 1 -1 2)", "termination": "2 O, with Ni at 0.33 Å beneath it as cut"}, "method": {"name": "r²SCAN+U (U = 2.4 eV on Ni) on a slab, with HSE06 for the band edges that are marked so", "program": "dft"}, "notes": ["The cut breaks 7.1 Ni–O (2.00 Å) and 7.1 Pt–O (2.04 Å) bonds per nm², for the two new faces together.", "With a U, the d or f electrons at a face may have several states, and no other was sought.", "The slab is bare and stoichiometric. A learned potential (PET-OMat) chose its cut and starting positions, from which r²SCAN+U relaxed it, with its middle held.", "The values leave out spin–orbit coupling.", "The remaining notes are on the crystal's structure and ground state.", "In our tests on oxides of divalent Mn or Ni, the gap in r²SCAN with a U was mostly too narrow, by up to 1.8 eV.", "r²SCAN+U can choose the wrong magnetic order, or give one to a crystal that really has none."], "caution": "Some of these results are doubtful; see the notes after them.", "values": {"surface_energy_J_per_m2": null, "ionisation_energy_eV": null, "electron_affinity_eV": null}, "structure": {"cell": {"a": 5.165, "c": 13.751}, "sites": [["Ni", "6c", 0, 0, 0.1417], ["Pt", "6c", 0, 0, 0.3429], ["O", "18f", 0.0069, 0.3079, 0.2513]], "relaxed_in": "r²SCAN+U (U = 2.4 eV on Ni)", "starting_structure": "a calculated one from the Open Quantum Materials Database", "slab": {"atoms": 100, "thickness_A": 18.7, "surface_cell": {"a": 5.16, "b": 10.94, "gamma": 90.0}}}, "ground_state": {"method": "r²SCAN+U", "program": "dft", "energy_above_hull_meV_per_atom": 10, "magnetic_order": "antiferromagnetic"}, "notes_on_the_results": {"notes": ["The slab, or the cell that it's set against, may not have kept the crystal's state of spins and orbitals, since the slab has under a quarter of that cell's gap. So its figures are unreliable, and none is given as a value."], "on_the_method": {"known_error": "None applies, since it gives no value."}}, "run_times": {"this_property": ["The learned potential PET-OMat, first guess at the structure, which DFT may not use (20 atoms): 13 s on 4 vCPUs (AMD EPYC).", "The learned potential PET-OMat, screening and relaxations of candidate slabs, 5 runs: from 14 s (at most 96 atoms) to 8.7 min (at most 185 atoms, 7 faces) on 16 vCPUs (AMD EPYC), summing to 22 min.", "r²SCAN+U relaxation in a fixed cell, 6 runs (spin-polarised, cell with vacuum): from 12 s (40 atoms, 16 k-points, 4 steps) to 7.1 min (180 atoms, 5 k-points, 5 steps) on 16 vCPUs (AMD EPYC), summing to 16 min.", "r²SCAN+U single point, 10 runs (spin-polarised): from 16 s (40 atoms, 16 k-points, cell with vacuum) to 10 min (180 atoms, 12 k-points, cell with vacuum) on 16 vCPUs (AMD EPYC), summing to 26 min.", "r²SCAN+U single point, 2 runs (spin-polarised): 30 s (20 atoms, 48 k-points) and 38 s (40 atoms, 9 k-points, cell with vacuum) on 4 vCPUs (AMD EPYC).", "r²SCAN+U single point with band energies, 3 runs (spin-polarised, cell with vacuum): from 43 s (60 atoms, 16 k-points, bands at 14 k-points) to 17 min (180 atoms, 12 k-points, bands at 14 k-points) on 16 vCPUs (AMD EPYC), summing to 23 min.", "r²SCAN+U single point with band energies (20 atoms, 32 k-points, bands at 1 k-point, spin-polarised): 16 s on 4 vCPUs (AMD EPYC).", "HSE06 single point with band energies (20 atoms, 32 k-points, bands at 3 k-points, spin-polarised): 47 s on 16 vCPUs (AMD EPYC).", "HSE06 single point, 2 runs (spin-polarised, cell with vacuum): 3.0 min (40 atoms, 9 k-points) and 12 min (60 atoms, 8 k-points) on 16 vCPUs (AMD EPYC).", "HSE06 single point (120 atoms, 4 k-points, spin-polarised, cell with vacuum): 21 min on 32 vCPUs (Intel Xeon).", "Together these used 39 vCPU-hours.", "These runs were for 3 cuts of its faces together."]}}